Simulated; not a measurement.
{"material": "amorphous Hf₀.₈Si₀.₂O₁.₇₁N₀.₁₉ on GaN", "family": "amorphous insulators on GaN and silicon carbide", "design": {"channel": "GaN", "host": "Hf", "guest": "Si", "share": 0.2, "nitrogen": 0.1}, "what": "one cell of amorphous Hf₀.₈Si₀.₂O₁.₇₁N₀.₁₉", "formula": "Hf28N6O61Si7", "method": "Quenched from the melt with the learned potential PET-MAD, which also gave the vibrations, and relaxed with its cell in r²SCAN (our DFT code). The gap with vibrations is from one snapshot, so its difference from the gap at rest is noisy. A gap is at Γ. It passes over one filled level for every 20 anions, and up to as many empty ones that are spread over fewer than ten atoms. The optical permittivity is from r²SCAN in VASP.", "check_against_measurements": {"summary": "Barriers for holes were compared with 18 photoemission values from three groups, mostly of simple oxides on GaN. A change of insulator within one group's values was 0.63 eV off, against 1.03 eV for predicting no change, but among the metal oxides alone it was hardly better than predicting no change. Barriers for electrons failed the same check (1.6 eV off, no better than no change), and oxynitrides, the interface's own dipole and the other properties are unchecked.", "properties": {"barrier for holes": {"bar": "missed, with an error in a change of 0.63 eV, where 0.5 was allowed and predicting no change gives 1.03", "least_change_taken_as_resolved": "0.65 eV"}}, "failed": {"barrier for electrons": "an error in a change of 1.63 eV, against a bar of 0.50 and 1.60 for predicting no change"}}, "known_limit": "Against 12 measured cases on GaN and SiC, ten of this method's conduction edges were within about 0.8 eV, as often high as low. MgO's was about 3 eV too low, and that of an oxide of Al and Ti 1.5 eV too high. So a change in the barrier for electrons between insulators was no better than predicting none.", "caveats": ["By our own rule, a cell is partly crystallised if its cations' strongest Bragg peak is over half a perfect crystal's. Glassy ones have 0.15 to 0.4 of it, and some lie between.", "The hybrid's gaps of these glasses can miss those of real films by about 2 eV either way. Silica's is 9.9 eV against a measured 8.9 (Afanas'ev and Stesmans, 2000), and MgO's barriers on GaN are 2.3 eV for holes and 0.1 for electrons, against a measured 1.2 and 2.8 (Supardan and colleagues, 2019)."], "quench_ps": 13.8, "partly_crystallised": false, "density_g_cm3": 7.664, "optical_permittivity_zz": 3.884, "gap_ev": {"r2scan": 4.18, "hse06": 5.139, "dielectric_dependent_pbe0": 5.961, "dielectric_dependent_pbe0_with_vibrations": 5.775}, "cations": {"Hf": {"anions_around": 6.107, "median_bond_angstrom": 2.109}, "Si": {"anions_around": 4.0, "median_bond_angstrom": 1.651}}, "largest_force_left_ev_angstrom": 0.05, "structure_from_learned_potential": {"lattice_angstrom": [[11.049, 0.0, 0.0], [0.0, 11.049, 0.0], [0.0, 0.0, 11.049]], "sites_fractional": [["Hf", 0.7231, 0.1461, 0.4715], ["Hf", 0.0732, 0.6194, 0.0093], ["O", 0.1591, 0.8005, 0.9706], ["O", 0.707, 0.2081, 0.6455], ["Hf", 0.1044, 0.2954, 0.6793], ["O", 0.6327, 0.6583, 0.4823], ["O", 0.1701, 0.6893, 0.3959], ["Hf", 0.8164, 0.4188, 0.2714], ["O", 0.3955, 0.5218, 0.4994], ["O", 0.5513, 0.2223, 0.0431], ["Hf", 0.4201, 0.3757, 0.362], ["N", 0.897, 0.579, 0.9175], ["O", 0.4597, 0.5544, 0.2611], ["Si", 0.2702, 0.9081, 0.1998], ["Si", 0.2674, 0.2221, 0.8854], ["Hf", 0.6492, 0.3992, 0.6915], ["Si", 0.7244, 0.5492, 0.5147], ["O", 0.1352, 0.86, 0.2193], ["O", 0.5264, 0.0616, 0.6997], ["O", 0.0316, 0.5952, 0.5529], ["Hf", 0.4401, 0.0798, 0.4064], ["O", 0.5951, 0.7918, 0.6938], ["O", 0.0004, 0.4729, 0.2841], ["O", 0.3601, 0.7957, 0.175], ["O", 0.8556, 0.0087, 0.5186], ["O", 0.2835, 0.7304, 0.6247], ["O", 0.9626, 0.9557, 0.8664], ["N", 0.7632, 0.9817, 0.7495], ["Hf", 0.3549, 0.0326, 0.727], ["O", 0.8245, 0.5557, 0.4062], ["Hf", 0.1735, 0.3939, 0.1883], ["Hf", 0.8116, 0.0328, 0.9538], ["N", 0.8043, 0.2317, 0.3234], ["Hf", 0.4629, 0.0518, 0.0456], ["Hf", 0.9283, 0.1708, 0.1752], ["O", 0.0657, 0.919, 0.5171], ["O", 0.3748, 0.1211, 0.9019], ["O", 0.3876, 0.881, 0.8231], ["N", 0.5103, 0.3156, 0.7865], ["Hf", 0.5337, 0.7745, 0.885], ["Hf", 0.9381, 0.5926, 0.7281], ["O", 0.3528, 0.2323, 0.4457], ["O", 0.9026, 0.19, 0.9585], ["O", 0.7465, 0.5596, 0.1582], ["Hf", 0.5696, 0.5261, 0.1238], ["O", 0.9972, 0.016, 0.0812], ["O", 0.2525, 0.4498, 0.6969], ["O", 0.5661, 0.2252, 0.384], ["O", 0.5239, 0.5424, 0.7013], ["O", 0.8717, 0.7823, 0.6812], ["Hf", 0.9561, 0.8647, 0.1832], ["O", 0.6249, 0.3842, 0.2301], ["Hf", 0.909, 0.377, 0.9396], ["Hf", 0.2063, 0.5162, 0.532], ["O", 0.2426, 0.4693, 0.35], ["O", 0.1458, 0.1618, 0.9336], ["Hf", 0.3964, 0.4605, 0.8176], ["O", 0.2114, 0.5815, 0.1361], ["O", 0.3473, 0.3328, 0.2041], ["Hf", 0.9917, 0.6299, 0.3705], ["O", 0.9178, 0.8092, 0.3666], ["O", 0.6059, 0.0171, 0.4557], ["O", 0.754, 0.0922, 0.1225], ["O", 0.7233, 0.7651, 0.8667], ["O", 0.9548, 0.022, 0.3054], ["O", 0.8161, 0.8683, 0.0613], ["O", 0.9867, 0.4015, 0.7675], ["Hf", 0.7951, 0.6858, 0.0298], ["Si", 0.7383, 0.8268, 0.7328], ["Hf", 0.9662, 0.9763, 0.6859], ["O", 0.4981, 0.0731, 0.2223], ["O", 0.6504, 0.4188, 0.5034], ["O", 0.1076, 0.6371, 0.813], ["O", 0.8556, 0.3408, 0.1164], ["O", 0.2999, 0.9688, 0.3324], ["N", 0.779, 0.5379, 0.6567], ["O", 0.5951, 0.6801, 0.0309], ["O", 0.5634, 0.9271, 0.9793], ["O", 0.2579, 0.2, 0.7351], ["O", 0.3835, 0.6509, 0.8682], ["Hf", 0.1225, 0.9827, 0.9532], ["Hf", 0.6376, 0.2031, 0.2107], ["Hf", 0.2474, 0.8476, 0.4814], ["Si", 0.9489, 0.943, 0.4269], ["O", 0.1696, 0.9404, 0.7618], ["O", 0.3945, 0.7585, 0.4223], ["O", 0.343, 0.9868, 0.5534], ["O", 0.5249, 0.4362, 0.9766], ["N", 0.9609, 0.6876, 0.1413], ["O", 0.2834, 0.0001, 0.0847], ["Hf", 0.4798, 0.6708, 0.5664], ["Hf", 0.2421, 0.7579, 0.8076], ["O", 0.0846, 0.2422, 0.2078], ["O", 0.1131, 0.3629, 0.5228], ["Hf", 0.3119, 0.6509, 0.2724], ["O", 0.0665, 0.4337, 0.0276], ["Si", 0.5919, 0.3016, 0.9174], ["Si", 0.6605, 0.0976, 0.7394], ["O", 0.2879, 0.3563, 0.9284], ["O", 0.7242, 0.37, 0.8767], ["O", 0.0062, 0.1449, 0.6711], ["O", 0.6677, 0.1481, 0.8779]]}, "structure_after_r2scan": {"lattice_angstrom": [[10.834, -0.027, -0.402], [-0.027, 11.044, 0.258], [-0.402, 0.258, 11.346]], "sites_fractional": [["Hf", 0.7307, 0.1451, 0.4795], ["Hf", 0.0865, 0.6211, 0.0028], ["O", 0.1707, 0.7993, 0.9583], ["O", 0.6963, 0.2132, 0.6434], ["Hf", 0.0822, 0.2926, 0.6789], ["O", 0.6232, 0.6667, 0.495], ["O", 0.1623, 0.6648, 0.4118], ["Hf", 0.828, 0.4222, 0.2741], ["O", 0.3805, 0.5342, 0.4883], ["O", 0.566, 0.2178, 0.033], ["Hf", 0.4439, 0.385, 0.3768], ["N", 0.8937, 0.5754, 0.9162], ["O", 0.4694, 0.5599, 0.2703], ["Si", 0.2854, 0.9018, 0.2052], ["Si", 0.2651, 0.218, 0.8749], ["Hf", 0.6319, 0.3893, 0.693], ["Si", 0.7021, 0.5439, 0.5161], ["O", 0.1603, 0.8366, 0.2533], ["O", 0.5187, 0.0679, 0.7027], ["O", 0.0243, 0.5779, 0.5715], ["Hf", 0.442, 0.0928, 0.4027], ["O", 0.5842, 0.7829, 0.698], ["O", 0.9956, 0.4986, 0.3133], ["O", 0.3737, 0.7899, 0.1864], ["O", 0.8582, 0.0054, 0.4945], ["O", 0.2881, 0.7535, 0.6205], ["O", 0.9478, 0.9679, 0.8623], ["N", 0.7557, 0.9757, 0.6919], ["Hf", 0.3455, 0.0387, 0.7137], ["O", 0.799, 0.5447, 0.413], ["Hf", 0.2117, 0.3865, 0.1735], ["Hf", 0.82, 0.0325, 0.9793], ["N", 0.8159, 0.2329, 0.3293], ["Hf", 0.4627, 0.0516, 0.0488], ["Hf", 0.9435, 0.1762, 0.1869], ["O", 0.0635, 0.9045, 0.5189], ["O", 0.3698, 0.1134, 0.8983], ["O", 0.3808, 0.8877, 0.8137], ["N", 0.4982, 0.3206, 0.7993], ["Hf", 0.5319, 0.7864, 0.8826], ["Hf", 0.9294, 0.5825, 0.7354], ["O", 0.372, 0.2446, 0.4606], ["O", 0.9138, 0.1925, 0.9911], ["O", 0.7531, 0.5739, 0.1621], ["Hf", 0.5689, 0.539, 0.1317], ["O", 0.0139, 0.0027, 0.0823], ["O", 0.243, 0.4509, 0.6839], ["O", 0.579, 0.2302, 0.3773], ["O", 0.5073, 0.5354, 0.6943], ["O", 0.862, 0.7671, 0.687], ["Hf", 0.9693, 0.8568, 0.184], ["O", 0.6387, 0.3877, 0.2162], ["Hf", 0.9144, 0.3765, 0.9507], ["Hf", 0.1949, 0.4934, 0.5114], ["O", 0.2488, 0.4512, 0.3373], ["O", 0.1399, 0.1581, 0.9163], ["Hf", 0.3823, 0.4693, 0.8108], ["O", 0.2292, 0.5793, 0.134], ["O", 0.3849, 0.3298, 0.2088], ["Hf", 0.9699, 0.6335, 0.4088], ["O", 0.9126, 0.8105, 0.3575], ["O", 0.6005, 0.0234, 0.4691], ["O", 0.7658, 0.095, 0.1368], ["O", 0.7272, 0.7993, 0.8691], ["O", 0.9846, 0.0203, 0.303], ["O", 0.8103, 0.8678, 0.0799], ["O", 0.9804, 0.3934, 0.7791], ["Hf", 0.8018, 0.6881, 0.0244], ["Si", 0.7317, 0.8273, 0.7248], ["Hf", 0.9566, 0.9724, 0.6794], ["O", 0.505, 0.0787, 0.2214], ["O", 0.6074, 0.4243, 0.5028], ["O", 0.1073, 0.634, 0.8116], ["O", 0.8745, 0.3528, 0.1274], ["O", 0.3119, 0.9801, 0.324], ["N", 0.7686, 0.516, 0.6541], ["O", 0.5983, 0.6785, 0.0169], ["O", 0.5527, 0.9245, 0.9904], ["O", 0.2466, 0.2034, 0.7279], ["O", 0.3823, 0.6551, 0.8558], ["Hf", 0.1199, 0.9784, 0.9451], ["Hf", 0.6453, 0.2062, 0.2117], ["Hf", 0.2425, 0.8563, 0.4643], ["Si", 0.9531, 0.9411, 0.4178], ["O", 0.1514, 0.9427, 0.7559], ["O", 0.3874, 0.7647, 0.4203], ["O", 0.3304, 0.9971, 0.5439], ["O", 0.5192, 0.4478, 0.9853], ["N", 0.978, 0.697, 0.115], ["O", 0.2824, 0.9921, 0.0864], ["Hf", 0.4681, 0.6782, 0.5722], ["Hf", 0.2347, 0.7637, 0.7925], ["O", 0.1076, 0.247, 0.2107], ["O", 0.0921, 0.3443, 0.5189], ["Hf", 0.3096, 0.6462, 0.2881], ["O", 0.081, 0.4337, 0.0259], ["Si", 0.5805, 0.3266, 0.9299], ["Si", 0.6646, 0.0886, 0.7293], ["O", 0.2851, 0.351, 0.9198], ["O", 0.7193, 0.3645, 0.8872], ["O", 0.9804, 0.1448, 0.6607], ["O", 0.6947, 0.1112, 0.8669]]}, "run_times": ["r²SCAN and HSE06 on the channel's crystal in our DFT code (4 atoms): 11 s on 16 vCPUs (Intel Xeon).", "melt, quench and vibrations of the glass with PET-MAD, 6 runs (102 atoms): 1,653 to 2,771 s each on 4 vCPUs (AMD EPYC).", "r²SCAN relaxation of the glass in our DFT code, 6 runs (102 atoms): 158 to 763 s each on 16 vCPUs (AMD EPYC, Intel Xeon).", "levels of the glass in our DFT code, once with HSE06 and twice with dielectric-dependent PBE0, 6 runs (102 atoms): 410 to 1,127 s each on 16 vCPUs (AMD EPYC, Intel Xeon).", "melt and quench of the insulator on the channel with PET-MAD, 10 runs (287 atoms): 682 to 1,958 s each on 16 vCPUs (AMD EPYC, Intel Xeon).", "r²SCAN relaxation of the stack in our DFT code, 10 runs (377 atoms): 469 to 1,076 s each on 16 vCPUs (AMD EPYC, Intel Xeon)."]}